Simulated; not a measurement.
{"formula": "CuCl2", "space_group": "C2/m", "property": "an error bar on a formation energy", "method": {"name": "BEEF-vdW's ensemble, starting from the crystal as relaxed in r²SCAN+rVV10", "program": "VASP 6.6.1", "settings": {"compare": "elements"}, "run_in": "BEEF-vdW", "as_run": ["Energies in BEEF-vdW, by VASP. Each spread is one standard deviation over its ensemble of functionals, with the structures and densities held.", "The crystal was relaxed again in BEEF-vdW, from its ground state's magnetic order, and its volume grew by 22.0%."], "by_quantity": ["formation energy: BEEF-vdW, with its ensemble's spread"], "in_general": "The crystal, its elements and competing phases are relaxed in BEEF-vdW, a trained functional with an ensemble of variants (Wellendorff et al., 2012). Of our 124 nonmagnetic compounds, 65% had a measured enthalpy within one spread. BEEF-vdW's formation enthalpies were 0.18 eV per atom too shallow for insulators, 0.12 for carbides, nitrides and borides, and about right for intermetallics. The spread misses errors that all variants share, as in NiO. VASP gives the energies, their parts, forces and stresses, and ASE makes the ensemble's members from the parts. Our own scripts step the structures to their minima, take differences between phases, and work out the members' spread and shares."}, "notes": ["Energies in BEEF-vdW, by VASP. Each spread is one standard deviation over its ensemble of functionals, with the structures and densities held.", "It wasn't set against any competing phase.", "All the ensemble's functionals are GGAs, so its spread leaves out what a U or exact exchange would do to d or f electrons with moments. Our 124 test compounds had no moments."], "caution": "Some of these results are doubtful; see the notes after them.", "values": {"formation_energy_in_BEEF-vdW_in_eV_per_atom": "-0.642 (relaxed again to an a axis 15% longer than its ground state's)", "spread_of_the_formation_energy_over_BEEF-vdW's_ensemble_in_eV_per_atom": "0.165 (relaxed again to an a axis 15% longer than its ground state's)"}, "structure": {"cell": {"a": 6.756, "b": 3.289, "c": 6.544, "beta": 118.97}, "sites": [["Cu", "2a", 0, 0, 0], ["Cl", "4i", 0.2715, 0, 0.7626]], "relaxed_in": "r²SCAN+rVV10", "starting_structure": "a measured one from the Crystallography Open Database"}, "notes_on_the_results": {"notes": ["The crystal was relaxed again in BEEF-vdW, from its ground state's magnetic order, and its volume grew by 22.0%.", "Formation energy: −0.642 eV per atom, with a spread of 0.165, from fcc Cu (space group Fm-3m) and Cl₂ molecules.", "In BEEF-vdW the crystal relaxed again to an a axis 15% longer than its ground state's. So a difference from a value for the ground state's structure may be partly the structure's."], "on_the_method": {"uncertainty_of_the_calculation": {"formation energy": "0.17 eV per atom"}}}, "run_times": {"this_calculation": ["VASP, BEEF-vdW single point, 2 runs (12 atoms, spin-polarised): 71 s (18 k-points, light settings) and 6.3 min (96 k-points) on 16 vCPUs (AMD EPYC).", "The learned potential PET-OMat, finite-difference Hessian to precondition DFT's relaxation, 3 runs (12 atoms): 7 to 10 s each on 4 vCPUs, summing to 25 s.", "VASP, BEEF-vdW relaxation, 3 runs (12 atoms, spin-polarised): from 7.4 min (40 k-points, 3 steps) to 34 min (45 k-points, 11 steps) on 16 vCPUs (AMD EPYC), summing to 50 min.", "VASP, BEEF-vdW single point with its error ensemble, 3 runs: from 12 s (1 atom, 20×20×20 k-mesh) to 3.6 min (12 atoms, 75 k-points, spin-polarised) on 16 vCPUs, summing to 6.5 min.", "Together these used 17 vCPU-hours."]}}